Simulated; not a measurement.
{"formula": "Ti2VZn", "space_group": "P4/mmm", "property": "magnetocrystalline anisotropy and orbital moments", "method": {"name": "r²SCAN with spin–orbit coupling, in the projected form, by second variation, summed by tetrahedra", "program": "dft", "known_error": "On 20 ferromagnetic metals in our tests, given their measured structures and orders, it had the measured easy direction for 16 and the anisotropy constant within a factor of two for 10, but another order can reverse its sign. r²SCAN has no unique form for spins that can tilt. On 60 random magnets with small cells, in the DFT code but with smearing, older PAW data and coarser k-meshes, the spin–orbit part in its multicollinear form, which we trust less, differed from the projected form's by a median of 21%, and had the other sign for 6. In the projected form, second variation came within 10% of self-consistent runs for 56 of the 58 of those that had both."}, "notes": ["These values belong to the calculated collinear order, which may well not be the real one, and another order would have others.", "The anisotropy field is 2K/M, the magnetic hardness is √(K/μ₀M²), and the bound on the energy product is for a coercivity as large as that field.", "The anisotropy is for 0 K, and includes the dipolar energy. We haven't tested the orbital moments against measurements.", "The remaining notes are on the crystal's structure and ground state.", "r²SCAN can give a metal moments that are too large, or that the real one lacks, and can choose the wrong order."], "caution": "The crystal's structure or ground state is in some doubt; see the notes after the results.", "values": {"anisotropy_constant_MJ_per_m3": 0.074, "anisotropy_energy_meV_per_magnetic_atom": 0.029, "easy_axis": "c", "direction_is_clear_of_the_k_point_error": true, "anisotropy_field_T": 0.42, "magnetic_hardness_parameter": 0.68, "bound_on_the_energy_product_kJ_per_m3": 40, "spin_magnetisation_T": 0.45, "orbital_moments_μB": {"spins along c": {"V": -0.022}, "spins along a": {"V": -0.022}}}, "structure": {"cell": {"a": 4.403, "c": 3.244}, "sites": [["Ti", "2e", 0, 0.5, 0.5], ["V", "1a", 0, 0, 0], ["Zn", "1c", 0.5, 0.5, 0]], "relaxed_in": "r²SCAN", "starting_structure": "a calculated one from the Alexandria database"}, "ground_state": {"method": "r²SCAN", "program": "dft", "energy_above_hull_meV_per_atom": 23, "magnetic_order": "ferromagnetic"}, "notes_on_the_results": {"notes": ["Spin–orbit coupling is added to the collinear state by second variation. In r²SCAN the spin moments within atomic spheres are V 2.07 μB.", "The easy axis is c. Spins at right angles to it, along a, cost 0.0292 meV per magnetic atom more, so K = 0.074 MJ/m³, to within about 0.002 from the k-points and how they are summed.", "In meV per magnetic atom, the energy along a less that along c is made of +0.0120 from spin–orbit coupling in second variation with smearing, +0.0015 from removing the smearing and +0.0157 from the dipolar fields between the atoms (without a sample's shape). Half the change in each element's spin–orbit energy is Ti −0.0014, V +0.0130, Zn +0.0003. That splits what two elements cause together equally between them, and would add up to the first part if second order were exact.", "Orbital moments are means over a site's atoms, projected on orthogonalised (Löwdin) atomic orbitals, in second variation, and positive where parallel to the atom's spin.", "The dipolar part is summed over the spin density of the run without spin–orbit coupling. It leaves out each atom's field on itself, taking an atom to be all the points that lie nearest to it. With touching spheres as the atoms, it would be +0.0145 meV per magnetic atom, in place of +0.0157.", "In its projected form, r²SCAN sees the spin density only along the direction that is being tested, so a tilt of the spins away from that direction has no exchange field.", "The finest k-mesh has 5,488 points. The directions' energies are summed on it by tetrahedra, which have no smearing but converge more slowly with the k-mesh. The density, the spin and orbital moments and the elements' shares have a Gaussian smearing of 0.1 eV. The PAW data and the cutoff, of 429 eV, are the defaults of the DFT code.", "The remaining notes are on the crystal's structure and ground state.", "The crystal's relaxation moved far from the starting structure."]}, "run_times": {"this_property": ["r²SCAN single point (4 atoms, 686 k-points, spin-polarised): 18 s on 4 vCPUs (Intel Xeon).", "NumPy and SciPy, dipolar sum over the spin density: 2 s on 4 vCPUs (Intel Xeon).", "r²SCAN single point with force-theorem magnetic anisotropy, continued from the converged state (4 atoms, 686 k-points, 5,488-point k-mesh for the non-self-consistent bands, spin-polarised): 96 s on 4 vCPUs (Intel Xeon).", "Together these used 7.7 vCPU-minutes."]}}